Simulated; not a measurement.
{"formula": "ZrO2", "space_group": "Pca2_1", "property": "Seebeck coefficient against doping and temperature", "of": {"carriers": "holes"}, "method": {"name": "Boltzmann equation at a constant relaxation time, on r²SCAN's bands with spin–orbit coupling", "program": "The DFT code and BoltzTraP2 26.3.1", "known_error": "In our only tests with gaps over 1 eV in r²SCAN, on three oxides and TiCoSb, whose gaps reach 2.2 eV, it fell short of all 14 measured coefficients, typically by a third."}, "notes": ["BoltzTraP2 interpolated the bands from 431 k-points that symmetry leaves distinct, and misses further points near the edges by about 1 meV.", "Each mass is that of one parabolic band with as many holes and the same conductivity or Seebeck coefficient.", "The values without an axis are for grains of all orientations side by side.", "While one sign of carrier conducts, the coefficient depends on how the relaxation time changes with energy, and not on its length. The second set of values has scattering in proportion to the density of states, which in doped crystals missed measurements by more, nearly always falling short, and sometimes had the wrong sign.", "Doping only moves the Fermi level in the static crystal's bands, which is crude at 10²¹ per cm³. Phonon drag and polarons are left out, and whether the crystal can be so doped or so heated isn't calculated.", "The remaining notes are on the crystal's structure and ground state.", "The gap in r²SCAN is typically 20 to 30% too narrow, by our tests."], "caution": "Some of these results are doubtful; see the notes after them.", "values": {"net_doping_per_cm3": [1e+18, 1e+19, 1e+20, 1e+21], "seebeck_coefficient_microvolt_per_K": {"300 K": [621, 424, 236, 111], "600 K": [756, 558, 363, 191], "900 K": [826, 627, 430, 242]}, "seebeck_coefficient_with_scattering_by_density_of_states_microvolt_per_K": {"300 K": [546, 348, 159, 29], "600 K": [652, 454, 260, 94], "900 K": [726, 528, 331, 151]}, "seebeck_coefficient_by_axis_microvolt_per_K": {"a": {"300 K": [626, 429, 242, 120], "600 K": [765, 567, 372, 198], "900 K": [826, 628, 430, 240]}, "b": {"300 K": [595, 398, 204, 58], "600 K": [741, 544, 351, 214], "900 K": [890, 692, 497, 327]}, "c": {"300 K": [617, 420, 232, 99], "600 K": [733, 536, 340, 163], "900 K": [800, 602, 405, 217]}}, "conductivity_over_relaxation_time_1e18_per_ohm_m_s": {"300 K": [0.013, 0.13, 1.2, 9.8], "600 K": [0.0098, 0.098, 0.97, 8.7], "900 K": [0.008, 0.08, 0.8, 7.5]}, "conductivity_over_relaxation_time_by_axis_1e18_per_ohm_m_s": {"a": {"300 K": [0.024, 0.24, 2.3, 20], "600 K": [0.02, 0.2, 2.0, 18], "900 K": [0.017, 0.17, 1.7, 16]}, "b": {"300 K": [0.0037, 0.037, 0.35, 1.8], "600 K": [0.0022, 0.022, 0.21, 1.7], "900 K": [0.002, 0.02, 0.2, 2.0]}, "c": {"300 K": [0.011, 0.11, 1.0, 7.8], "600 K": [0.0074, 0.074, 0.72, 6.1], "900 K": [0.0054, 0.054, 0.53, 4.7]}}, "fermi_level_below_the_valence_band_top_eV": {"300 K": [-0.12, -0.06, 0.01, 0.1], "600 K": [-0.31, -0.19, -0.07, 0.07], "900 K": [-0.54, -0.36, -0.18, 0.01]}, "conductivity_mass_in_electron_masses": {"300 K": [2.2, 2.2, 2.3, 2.9], "600 K": [2.9, 2.9, 2.9, 3.2], "900 K": [3.5, 3.5, 3.5, 3.8]}, "seebeck_mass_in_electron_masses": {"300 K": [2.7, 2.7, 2.8, 4.1], "600 K": [3.8, 3.8, 3.9, 4.4], "900 K": [4.4, 4.4, 4.4, 4.6]}, "highest_power_factor_over_relaxation_time_1e10_W_per_m_K2_s": {"300 K": 12, "600 K": 32, "900 K": 44}, "doping_at_that_power_factor_per_cm3": {"300 K": 1e+21, "600 K": 1e+21, "900 K": 1e+21}, "seebeck_coefficient_at_that_power_factor_microvolt_per_K": {"300 K": 111, "600 K": 191, "900 K": 242}, "gap_of_these_bands_eV": 4.38}, "structure": {"cell": {"a": 5.287, "b": 5.073, "c": 5.098}, "sites": [["Zr", "4a", 0.0306, 0.2335, 0], ["O", "4a", 0.1341, 0.4322, 0.3584], ["O", "4a", 0.2294, 0.9636, 0.7512]], "relaxed_in": "r²SCAN", "starting_structure": "a calculated one from the Materials Project"}, "ground_state": {"method": "r²SCAN", "program": "dft", "energy_above_hull_meV_per_atom": 17, "magnetic_order": "none"}, "notes_on_the_results": {"notes": ["The bands have a gap of 4.38 eV, against a gap of 4.40 eV without spin–orbit coupling.", "Within 0.3 eV of their top, the valence bands have maxima at Γ (one valley), at Γ (one valley, 0.12 eV lower), at a point near k = (0, 0.39, 0) (2 valleys, 0.16 eV lower) and at Γ (one valley, 0.27 eV lower). Here k is in the reciprocal axes of the conventional cell. Valleys with a barrier of under 15 meV between them count as one.", "The highest power factor is sought among the dopings of 10¹⁷ to 10²¹ per cm³ that give the coefficient the carriers' own sign, and leave the Fermi level within 0.5 eV of the gap. At 300, 600 and 900 K it is still rising at one of those limits.", "The remaining notes are on the crystal's structure and ground state.", "The crystal lies 17 meV per atom above another structure of this formula, a measured one (COD 2300296) in space group P2_1/c."]}, "run_times": {"this_property": ["r²SCAN+SOC single point with band energies, 3 runs (12 atoms, 72 k-points): from 26 s (bands at 63 k-points) to 2.5 min (bands at 260 k-points) on 16 vCPUs, summing to 4.2 min.", "BoltzTraP2, band interpolation and Boltzmann transport (12 atoms, 26 bands, 431 irreducible k-points): 18 s on 4 vCPUs (Intel Xeon).", "BoltzTraP2, band interpolation and search for valleys (12 atoms, 26 bands, 431 irreducible k-points): 5 s on 4 vCPUs (Intel Xeon).", "Together these used 68 vCPU-minutes."]}}